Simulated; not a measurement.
{"formula": "InCl3", "space_group": "C2/m", "property": "relaxed structure and ground state", "method": {"name": "PBEsol", "program": "VASP 6.6.1", "in_general": "The crystal is relaxed with density functional theory in VASP, a plane-wave PAW code, using PBEsol, a GGA functional, with spin. DFT starts from a learned potential's guess (PET-MAD or PET-OMat) where that lies near the starting structure, and from the starting structure too where the guess goes far. A few collinear magnetic orders are tried wherever a moment survives, and the relaxation keeps the starting symmetry unless such an order lowers it. All this is at 0 K, for perfectly ordered crystals, without zero-point energy, spin–orbit coupling, a Hubbard U or long-range dispersion forces. VASP gives the energies, forces and stresses, and our own optimiser moves the atoms and the cell, with the stress corrected for the finite cutoff."}, "values": {"volume_Å3_per_atom": 28.71, "density_g_per_cm3": 3.2, "formation_energy_eV_per_atom": -1.18, "band_gap_eV": 3.64, "least_direct_gap_eV": 3.73, "magnetic_order": "none"}, "structure": {"cell": {"a": 6.453, "b": 11.171, "c": 6.69, "beta": 107.72}, "sites": [["In", "4g", 0, 0.1666, 0], ["Cl", "4i", 0.213, 0, 0.2273], ["Cl", "8j", 0.2496, 0.1789, 0.7735]], "relaxed_in": "PBEsol", "starting_structure": "a calculated one from the Materials Cloud three-dimensional crystals database, as copied in the data set Massive Atomic Diversity", "before_relaxation": {"space_group": "C2/m", "cell": {"a": 6.454, "b": 11.174, "c": 6.597, "beta": 108.52}, "sites": [["In", "4g", 0, 0.1666, 0], ["Cl", "4i", 0.2167, 0, 0.2319], ["Cl", "8j", 0.2466, 0.1786, 0.7694]]}}, "notes_on_the_results": {"notes": ["Relaxed InCl₃: space group C2/m, 8 atoms in the primitive cell, 28.71 Å³ per atom, 3.20 g/cm³", "Neighbours: In has 6 Cl at 2.53 Å [InCl₆ octahedron, angles 85 to 94°]. Cl1 has 2 In at 2.53 Å (95° apart). Cl2 has 2 In at 2.53 Å (95° apart). The shortest In–In distance is 3.72 Å.", "The strongest bonds, judged by their lengths, form layers, and the shortest contact between those is Cl–Cl at 3.99 Å.", "Formation energy: −1.180 eV per atom, from tetragonal In (space group I4/mmm) and Cl₂ molecules.", "Magnetism: no moments survive from a start with parallel spins.", "Band gap (PBEsol): 3.64 eV, indirect, from the zone-boundary point k = (0, 1, 0) to Γ. The least direct gap is 3.73 eV, at Γ. Here k is in the reciprocal axes of the conventional cell."]}, "run_times": {"this_calculation": ["VASP, PBEsol single point (8 atoms, 3×3×3 k-mesh, spin-polarised, light settings): 30 s on 16 vCPUs (AMD EPYC).", "The learned potential PET-OMat, finite-difference Hessian to precondition DFT's relaxation, 2 runs (8 atoms): 14 to 17 s each on 4 vCPUs (Intel Xeon).", "VASP, PBEsol relaxation, 2 runs (8 atoms): 97 s (3×3×3 k-mesh, 6 steps) and 1.7 min (100 k-points, 3 steps) on 16 vCPUs.", "VASP, PBEsol single point with band energies (8 atoms, 36 k-points, bands at 123 k-points): 2.6 min on 16 vCPUs (Intel Xeon).", "Together these used 1.8 vCPU-hours."]}}